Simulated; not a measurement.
{"material": "amorphous SiO₂/largely crystalline HfO₂ with an oxide layer of 75% Ti and 25% Li", "family": "dipole layers between amorphous silica and largely crystalline hafnia", "design": {"dopant": "Li", "codopant": "Ti", "share": 75}, "added_cations_1e14_per_cm2": {"Li": 1.81, "Ti": 5.44}, "method": "Learned potentials made this structure. NEP89 quenched the two films, and PET-MAD relaxed them, and then, with every mass set to 25 u, melted the middle of the stack at 5000 K, held it at 3200 K for 4.5 ps, cooled it to 1400 K in 9 ps and then to 100 K, and relaxed it. r²SCAN at 500 eV (PAW, Γ point, dipole correction) then relaxed it for up to 12 steps, towards 0.12 eV/Å. Atoms tagged 0 stayed where the potentials put them, and those tagged 2 moved as one body. The undoped stacks' and crystalline oxides' values were calculated beforehand in the DFT code, with the same PAW files. A threshold shift is the vacuum step of a blank, which is the same stack with a layer of HfO₂, less this stack's.", "check_against_measurements": "This method missed its check: for six elements, differences between mean shifts were 0.32 V off, where 0.25 was allowed and predicting no change gives 0.44. That supports a large change's direction, and not its size. The other quantities are unchecked. No measured shift was compared for Li. Measured with Ti alone, in other stacks: about +0.25 V for 1 nm of its oxide (Maeng et al., Applied Physics Letters 96, 082905, 2010).", "limits": "There is no silicon channel, gate metal or fixed charge, and the layer was put at the interface by hand. The potentials have no explicit long-range electrostatics. PET-MAD's energies favour large dipoles more than r²SCAN's do, so it probably exaggerates differences between layers. The slab's free faces can set its gap. The melt's height is fixed by an assumed volume for each oxide, which the added thickness mostly repeats.", "note": "This is one small glass. Its step scatters from glass to glass by 0.6 to 1.2 V, depending on the layer, so only the mean of many is a prediction. A state's shares are as the DFT code divides it among the atoms, and another division would give other shares.", "zero_of_the_shifts": "The blank only adds HfO₂ to HfO₂, which should shift nothing, yet its vacuum step lies 0.26 ± 0.05 V from that of the stack with no layer, for an unknown cause. So the zero of these shifts is unsure by about that much, and those from the blank were mostly more negative than the measured ones.", "threshold_shift_of_all_cells_V": {"mean": -0.454, "standard_error": 0.077, "cells": 128, "mean_from_the_stack_with_no_layer": -0.189}, "r2SCAN": {"vacuum_step_hafnia_less_silica_eV": -3.186, "slab_gap_eV": 1.188, "highest_filled_state_shares": {"Si": 0.05, "O": 0.93, "Hf": 0.0, "Ti": 0.01, "Li": 0.02}, "lowest_empty_state_shares": {"Si": 0.0, "O": 0.2, "Hf": 0.05, "Ti": 0.75, "Li": 0.0}, "threshold_shift_V": 1.767, "largest_force_left_eV_per_angstrom": 0.091, "dopants": {"Li": {"effective_coordination_number": 2.92, "oxygen_bond_angstrom": 1.921, "share_of_its_oxygens_on_Si": 0.67, "share_of_its_oxygens_on_Hf": 0.0}, "Ti": {"effective_coordination_number": 4.22, "oxygen_bond_angstrom": 1.869, "share_of_its_oxygens_on_Si": 0.33, "share_of_its_oxygens_on_Hf": 0.62}}, "Si_O_Si_bridges": 40, "oxygens_on_one_Si": 16, "O_O_bonds": 0}, "structure_from_the_learned_potentials": {"cell_angstrom": [10.5, 10.5, 29.0], "elements": "Si O O Si Si Si Si O O Si Si O Si O O O O O O Si O O Si O O O O Si O Si O Si O O O O O O Si O O O Si O Si O Si Si O Si O Si Si O O Si O O O O O O O Si O Si O O O O O O O O O Hf Hf Hf O O O Hf O Hf O Hf O Hf Hf Hf O O O Hf O O Hf Hf O O Hf Hf O O O Hf O O Hf O O Hf O O O O O Hf Hf O O Hf O O Hf O O Hf Hf O O O O O O O O O O O Hf O O O Ti O O Ti O O O O O Ti Ti Li O O Ti O Ti O Li O O", "tags": "000110000011010101110110011001011111011101001111100011011110010010101010121212222212222122112112112121211122111211212122112212222111211211211122111111111111111111111", "positions_angstrom": [[0.76, 0.581, 6.143], [4.452, 4.374, 8.309], [8.65, 3.185, 7.032], [2.257, 1.026, 12.365], [9.956, 3.391, 10.539], [4.683, 7.5, 6.842], [5.706, 1.906, 6.235], [0.191, 9.733, 6.849], [2.17, 0.05, 5.49], [8.631, 1.666, 6.443], [6.461, 6.818, 10.836], [4.936, 6.609, 10.381], [9.533, 9.768, 7.992], [4.922, 5.471, 16.544], [4.379, 6.017, 6.229], [10.278, 1.894, 9.989], [1.183, 1.844, 7.068], [3.967, 1.901, 9.585], [9.005, 2.9, 11.837], [8.517, 8.766, 11.696], [5.341, 3.475, 5.971], [5.569, 10.35, 9.859], [8.581, 2.108, 13.217], [3.704, 10.429, 7.745], [3.813, 7.754, 8.198], [3.755, 0.619, 11.9], [0.634, 4.328, 11.164], [9.352, 4.511, 7.636], [2.787, 3.875, 6.332], [2.024, 5.393, 14.6], [4.206, 8.718, 5.852], [9.423, 9.713, 14.426], [10.43, 9.894, 9.323], [6.967, 1.816, 13.136], [3.792, 8.693, 10.879], [8.528, 9.318, 15.758], [7.197, 1.58, 5.692], [6.828, 8.38, 11.446], [3.568, 3.462, 9.384], [6.821, 5.757, 12.005], [8.646, 0.603, 7.685], [3.412, 4.172, 10.833], [1.56, 3.396, 7.279], [2.054, 3.38, 8.825], [3.587, 7.379, 9.82], [1.056, 0.266, 11.58], [2.118, 4.132, 11.812], [3.156, 0.616, 15.194], [2.275, 5.211, 13.007], [7.62, 7.162, 7.991], [9.89, 1.242, 5.45], [4.726, 0.668, 8.775], [6.084, 0.943, 14.211], [2.191, 0.628, 13.918], [8.622, 8.436, 7.988], [10.275, 0.372, 10.584], [7.3, 6.683, 9.48], [5.735, 10.065, 13.443], [5.359, 1.524, 19.96], [9.582, 4.357, 9.232], [0.354, 4.46, 7.0], [9.451, 7.701, 11.078], [4.675, 0.869, 5.515], [4.265, 4.461, 6.684], [8.868, 10.352, 11.274], [3.661, 10.243, 6.12], [2.197, 6.725, 10.057], [8.454, 5.859, 7.407], [0.446, 5.33, 14.968], [5.608, 1.663, 7.852], [2.048, 2.616, 12.371], [6.298, 7.531, 7.104], [5.94, 6.858, 18.779], [6.444, 1.578, 23.548], [3.499, 7.616, 17.458], [5.006, 1.576, 22.022], [9.352, 3.42, 19.255], [10.261, 5.072, 22.018], [6.118, 10.325, 21.736], [8.888, 5.071, 23.486], [3.592, 6.832, 21.543], [10.256, 1.576, 22.019], [0.909, 3.308, 18.528], [5.003, 8.578, 22.028], [3.59, 10.33, 21.54], [7.591, 10.325, 23.12], [8.85, 3.316, 21.535], [3.999, 6.829, 19.273], [7.594, 6.824, 23.121], [7.594, 3.321, 23.118], [10.103, 1.5, 19.938], [2.313, 5.531, 19.302], [3.632, 8.582, 23.5], [1.097, 1.397, 17.772], [7.749, 2.03, 19.067], [8.844, 6.826, 21.536], [3.007, 9.963, 19.361], [9.017, 10.304, 19.36], [1.192, 8.577, 23.547], [10.083, 5.291, 19.879], [2.341, 6.826, 23.125], [2.745, 3.559, 19.506], [6.127, 3.325, 21.727], [9.641, 0.799, 17.524], [5.593, 3.989, 14.376], [6.002, 3.324, 19.095], [0.877, 3.324, 21.727], [6.449, 5.072, 23.548], [1.721, 8.453, 16.211], [2.29, 8.116, 19.737], [7.064, 1.01, 15.533], [2.343, 3.324, 23.122], [4.59, 10.356, 18.175], [10.11, 8.639, 19.837], [0.87, 6.826, 21.734], [6.341, 2.92, 17.13], [0.868, 10.327, 21.734], [0.746, 6.921, 19.208], [2.339, 10.327, 23.124], [8.884, 8.576, 23.491], [8.571, 8.821, 13.349], [4.513, 3.541, 15.995], [3.634, 1.577, 23.497], [3.599, 3.323, 21.539], [7.674, 6.76, 19.543], [6.119, 6.827, 21.737], [1.197, 5.074, 23.548], [10.255, 8.577, 22.02], [5.01, 5.074, 22.024], [8.882, 3.187, 14.393], [7.562, 4.658, 19.395], [1.605, 9.902, 17.84], [8.84, 10.327, 21.534], [4.759, 4.858, 19.95], [6.029, 8.219, 16.183], [6.444, 8.575, 23.55], [2.37, 1.411, 19.418], [0.388, 9.22, 14.916], [1.192, 1.58, 23.549], [4.763, 8.777, 19.986], [9.22, 4.655, 15.55], [9.008, 3.425, 17.202], [3.638, 5.075, 23.492], [8.884, 1.571, 23.493], [4.529, 7.06, 15.934], [2.622, 6.857, 15.108], [4.606, 1.474, 14.898], [7.813, 1.716, 17.052], [5.275, 6.873, 14.142], [3.339, 9.585, 15.614], [4.054, 3.278, 18.095], [7.418, 8.934, 19.735], [2.449, 1.57, 16.319], [6.368, 5.499, 13.778], [5.911, 10.256, 19.328], [0.464, 6.846, 10.534], [2.786, 4.2, 15.369], [8.469, 7.218, 17.801], [7.515, 8.608, 17.017], [7.317, 10.398, 17.919], [4.961, 9.83, 11.522], [9.361, 0.76, 13.834], [6.527, 8.475, 14.131], [7.811, 5.804, 14.888], [0.681, 7.166, 17.328]]}, "structure_after_r2SCAN": {"cell_angstrom": [10.5, 10.5, 29.0], "elements": "Si O O Si Si Si Si O O Si Si O Si O O O O O O Si O O Si O O O O Si O Si O Si O O O O O O Si O O O Si O Si O Si Si O Si O Si Si O O Si O O O O O O O Si O Si O O O O O O O O O Hf Hf Hf O O O Hf O Hf O Hf O Hf Hf Hf O O O Hf O O Hf Hf O O Hf Hf O O O Hf O O Hf O O Hf O O O O O Hf Hf O O Hf O O Hf O O Hf Hf O O O O O O O O O O O Hf O O O Ti O O Ti O O O O O Ti Ti Li O O Ti O Ti O Li O O", "tags": "000110000011010101110110011001011111011101001111100011011110010010101010121212222212222122112112112121211122111211212122112212222111211211211122111111111111111111111", "positions_angstrom": [[0.76, 0.581, 6.143], [4.452, 4.374, 8.309], [8.65, 3.185, 7.032], [2.17, 1.131, 12.324], [9.956, 3.445, 10.529], [4.683, 7.5, 6.842], [5.706, 1.906, 6.235], [0.191, 9.733, 6.849], [2.17, 0.05, 5.49], [8.631, 1.666, 6.443], [6.424, 6.871, 10.813], [4.904, 6.666, 10.375], [9.533, 9.768, 7.992], [4.784, 5.693, 16.344], [4.379, 6.017, 6.229], [10.249, 1.931, 10.021], [1.183, 1.844, 7.068], [3.972, 1.904, 9.591], [8.961, 3.054, 11.806], [8.459, 8.818, 11.699], [5.341, 3.475, 5.971], [5.549, 10.346, 9.874], [8.47, 2.291, 13.151], [3.704, 10.429, 7.745], [3.813, 7.754, 8.198], [3.659, 0.65, 11.915], [0.614, 4.419, 11.131], [9.352, 4.511, 7.636], [2.787, 3.875, 6.332], [1.869, 5.646, 14.447], [4.206, 8.718, 5.852], [9.301, 9.916, 14.364], [10.417, 9.909, 9.33], [6.863, 2.006, 13.005], [3.708, 8.731, 10.843], [8.466, 9.607, 15.757], [7.197, 1.58, 5.692], [6.788, 8.412, 11.45], [3.574, 3.462, 9.372], [6.752, 5.795, 11.982], [8.646, 0.603, 7.685], [3.439, 4.224, 10.798], [1.56, 3.396, 7.279], [2.054, 3.38, 8.825], [3.54, 7.394, 9.804], [0.986, 0.308, 11.591], [2.113, 4.247, 11.726], [3.087, 0.845, 15.094], [2.256, 5.351, 12.908], [7.62, 7.162, 7.991], [9.89, 1.242, 5.45], [4.726, 0.668, 8.775], [5.982, 1.129, 14.066], [2.028, 0.852, 13.903], [8.622, 8.436, 7.988], [10.227, 0.401, 10.571], [7.295, 6.709, 9.488], [5.701, 10.205, 13.378], [5.114, 1.906, 19.81], [9.582, 4.357, 9.232], [0.354, 4.46, 7.0], [9.414, 7.721, 11.179], [4.675, 0.869, 5.515], [4.265, 4.461, 6.684], [8.809, 10.384, 11.235], [3.661, 10.243, 6.12], [2.169, 6.708, 10.055], [8.454, 5.859, 7.407], [0.272, 5.638, 14.725], [5.608, 1.663, 7.852], [2.018, 2.722, 12.277], [6.298, 7.531, 7.104], [5.703, 7.236, 18.629], [6.181, 1.977, 23.397], [3.33, 7.864, 17.283], [4.743, 1.976, 21.871], [9.14, 3.794, 19.074], [9.998, 5.471, 21.867], [5.855, 10.725, 21.584], [8.626, 5.47, 23.335], [3.329, 7.231, 21.392], [9.993, 1.976, 21.868], [0.698, 3.663, 18.315], [4.74, 8.977, 21.877], [3.327, 10.729, 21.389], [7.328, 10.724, 22.969], [8.587, 3.716, 21.384], [3.757, 7.199, 19.116], [7.331, 7.224, 22.97], [7.332, 3.721, 22.967], [9.873, 1.901, 19.814], [2.053, 5.914, 19.181], [3.37, 8.981, 23.349], [0.962, 1.758, 17.545], [7.536, 2.403, 18.93], [8.581, 7.226, 21.385], [2.783, 10.339, 19.198], [8.793, 10.731, 19.213], [0.929, 8.976, 23.396], [9.842, 5.662, 19.733], [2.078, 7.226, 22.974], [2.496, 3.952, 19.345], [5.864, 3.724, 21.576], [9.466, 1.235, 17.387], [5.335, 4.153, 14.229], [5.775, 3.692, 18.935], [0.614, 3.724, 21.576], [6.187, 5.472, 23.397], [1.627, 8.698, 16.052], [2.054, 8.498, 19.545], [6.935, 1.265, 15.402], [2.08, 3.724, 22.97], [4.38, 10.71, 18.002], [9.892, 9.071, 19.694], [0.607, 7.226, 21.583], [6.097, 3.186, 16.99], [0.605, 10.727, 21.583], [0.48, 7.31, 19.053], [2.076, 10.727, 22.973], [8.622, 8.976, 23.34], [8.445, 8.965, 13.357], [4.258, 3.72, 15.844], [3.371, 1.976, 23.346], [3.336, 3.722, 21.388], [7.407, 7.097, 19.43], [5.856, 7.227, 21.586], [0.934, 5.473, 23.396], [9.992, 8.976, 21.869], [4.747, 5.473, 21.872], [8.715, 3.37, 14.35], [7.321, 5.019, 19.25], [1.442, 10.272, 17.632], [8.578, 10.726, 21.382], [4.522, 5.242, 19.805], [5.926, 8.459, 16.033], [6.182, 8.975, 23.399], [2.138, 1.78, 19.237], [0.281, 9.433, 14.782], [0.929, 1.979, 23.398], [4.52, 9.165, 19.834], [9.067, 4.946, 15.36], [8.752, 3.844, 17.061], [3.375, 5.475, 23.341], [8.621, 1.971, 23.342], [4.419, 7.28, 15.752], [2.484, 7.106, 14.947], [4.508, 1.671, 14.72], [7.619, 2.065, 16.884], [5.112, 7.112, 13.971], [3.266, 9.823, 15.522], [3.826, 3.667, 17.968], [7.176, 9.321, 19.57], [2.484, 1.897, 16.214], [6.157, 5.66, 13.699], [5.694, 10.638, 19.16], [0.432, 6.879, 10.562], [2.544, 4.478, 15.327], [8.297, 7.554, 17.754], [7.342, 8.928, 16.937], [7.12, 10.783, 17.771], [4.864, 9.869, 11.504], [9.242, 0.951, 13.769], [6.494, 8.608, 13.992], [7.589, 6.032, 14.808], [0.506, 7.488, 17.177]]}, "run_times": ["melt and quench of 2 cells with the learned potential PET-MAD, 64 runs (165 atoms): 2,270 to 5,485 s each on 4 vCPUs (AMD EPYC, Intel Xeon).", "r²SCAN relaxation, 128 runs (165 atoms): 124 to 843 s each on 16 vCPUs (AMD EPYC, Intel Xeon).", "HSE06 single point, 4 runs (165 atoms): 485 to 1,230 s each on 16 vCPUs (AMD EPYC, Intel Xeon)."]}